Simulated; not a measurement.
{"formula": "RbRhUS3", "space_group": "Cmcm", "property": "Bader charges", "method": {"name": "r²SCAN, with Bader's analysis of the density", "program": "our DFT code", "known_error": "In our tests on over 100 crystals, our DFT code's and VASP's mean charges of an element differed by 0.01 e in the median, and by about 0.3 e at most, in perchlorates, where our DFT code's match a calculation with all the electrons."}, "notes": ["Sites are numbered by element in the order of the structure's list, and are given only where an element's atoms differ by 0.05 e or more.", "A Bader charge is not an oxidation state: in a salt it's usually smaller, and in an alloy it also counts how the atoms share the space.", "Our own script averages the atoms' charges, and gives any maximum of the density on a bond between two like atoms of a non-metal or metalloid to those atoms.", "Electrons between the atoms, as in an electride, count as an atom's unless the density has a maximum there.", "The values leave out spin–orbit coupling.", "The remaining notes are on the crystal's structure and ground state.", "A partly filled 5f shell has several states in r²SCAN, and a calculation can end in one that is up to 0.1 eV per atom above the lowest, with another gap and another ranking of the magnetic orders.", "The ground state's moments on uranium are the spins alone, without the orbital moments that spin–orbit coupling brings. The real moments on uranium, and their order, may be quite different, or they may vanish.", "r²SCAN puts the filled 5f levels of uranium too high and the empty ones too low, which can close a gap.", "r²SCAN can give a metal moments that are too large, or that the real one lacks, and can choose the wrong order."], "caution": "The crystal's structure or ground state is in some doubt; see the notes after the results.", "structure": {"cell": {"a": 3.752, "b": 15.052, "c": 10.239}, "sites": [["Rb", "4c", 0, 0.2588, 0.25], ["Rh", "4c", 0, 0.5347, 0.25], ["U", "4a", 0, 0, 0], ["S", "4c", 0, 0.9445, 0.25], ["S", "8f", 0, 0.3767, 0.5535]], "relaxed_in": "r²SCAN", "starting_structure": "a calculated one from the Alexandria database"}, "values": {"mean_charges_e": {"Rb": 0.83, "Rh": 0.05, "U": 1.99, "S": -0.96}, "charges_of_unlike_sites_e": {"S1": -0.83, "S2": -1.02}, "mean_basin_volumes_Å3": {"Rb": 26.8, "Rh": 18.4, "U": 18.3, "S": 27.0}}, "ground_state": {"method": "r²SCAN", "program": "our DFT code", "energy_above_hull_meV_per_atom": 18, "magnetic_order": "antiferromagnetic", "kind_of_order_is_decided_in_this_method": false}, "notes_on_the_results": {"notes": ["The remaining notes are on the crystal's structure and ground state.", "The magnetic order is undecided, since the lowest states are too close to rank with confidence.", "Spin–orbit coupling takes the ground state's density of states at the Fermi level from 0.33 to 0.40 per eV per atom."]}, "run_times": {"this_property": ["Our DFT code, r²SCAN single point with Bader charges (12 atoms, 320 k-points, spin-polarised): 77 s on 16 vCPUs (AMD EPYC)."]}}